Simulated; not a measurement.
{"reaction": "[TeO₂F₄]²⁻ + 2 H⁺ + 2 e⁻ ⇌ [TeOF₄]²⁻ + H₂O", "what": "Reduction of Te(VI) with 4 × fluoride, at a net charge of −2, to Te(IV), with a proton for each electron", "ligand": {"name": "fluoride", "as_a_neutral_molecule": "HF", "SMILES_without_its_movable_protons,_and_with_its_donors_numbered": "[F-:1]"}, "about": "An equilibrium in water at 25 °C and infinite dilution, of the sort that decides what wet etches, cleans and polishes dissolve and keep in solution. A complex here has one central atom, and is given in its lowest form found, with whatever number of bound waters that has. Ions and ligands are crossed to fill series, so many of these species would really precipitate, polymerise or react further, or form too slowly to be seen, and none of that is considered.", "series": ["Reduction of M(VI) with 4 × fluoride, at a net charge of −2, to M(IV), with a proton for each electron", "Reduction of Te(VI) with 4 × L, at a net charge of −2, to Te(IV), with a proton for each electron", "Reduction of Te(VI) with n × fluoride, at a net charge of −2, to Te(IV), with a proton for each electron", "Reduction of Te(VI) with 4 × fluoride, at a net charge of q, to Te(IV), with a proton for each electron"], "method": {"solvent": "There are two models of the water, both inside a continuum. The fuller one gives each solute 12 explicit outer waters, beyond any that are bound to its centre. The other has no outer waters. The continuum has no hydrogen bonds, and hydrates small or highly charged ions too weakly, so without outer waters a reaction that neutralises charge is often too favourable by many powers of ten.", "structures": "The learned potential OrbMol-v2, with a cheap continuum and corrections from DFT, searched the number of bound waters, the donors, the protons' places, the shape and the conformation. The lowest forms were then relaxed in B3LYP-D4 by PySCF, in C-PCM water with SMD's radii, with def2-SVP on H to F, def2-TZVP on heavier atoms (less the main groups' f functions), and diffuse functions on N, chalcogens and halogens. They were ranked by their free energy in ωB97M-V, the main method, less 8 kJ/mol for each bound water, which is our estimate of its gain from outer waters. The lowest was given outer waters, as were any close second and any likely form with one or two more bound waters, which may last only among outer ones. The lowest of those was then taken, by that method and the potential's vibrations, or by DFT's own where those were in doubt. It's used in every method. The model with no outer waters uses the form from which that cluster was begun, which needn't be its own lowest. Except under its clusters, a species is described below as it is with no outer waters.", "outer_waters": "The learned potential searched about 250 arrangements of the outer waters on that form, and B3LYP-D4 relaxed the whole of the likeliest cluster in which the solute keeps its protons and ligands. Its vibrations are from one-sided differences of DFT's forces, less the potential's estimate of their anharmonic error. A solute X has the chemical potential of X(H₂O)₁₂, less that of (H₂O)₁₂ at a twelfth of the liquid's concentration. One minimum so stands for the liquid's many arrangements. Bound waters may come off as it relaxes, which leaves more than 12 outer ones, and those further ones are subtracted at water's own chemical potential. The solute's conformation isn't searched again among the waters, so it may keep an inner hydrogen bond that they would really open. A free ligand, or an ion with only water's ligands, usually has the mean of two or three independent searches. Any CCSD(T) value with outer waters is ωB97M-V's, plus what CCSD(T) changes in the reaction without them, in which each proton is for this counted as H₃O⁺ less H₂O. There is none if a species has another form among the waters.", "free_energies": "All methods share the terms for nuclear motion: a rigid rotor with B3LYP-D4's unscaled harmonic vibrations, from differences of its forces, with Grimme's free-rotor entropy for modes under about 100 cm⁻¹. Small imaginary wavenumbers, which waters' nearly free turns often give, count as real. The terms include the spin's multiplicity and the symmetry number, which for a complex and its clusters is that of its donors on the nearest ideal polyhedron, halved if it's chiral and its ligand isn't. A linear complex has the whole molecule's, if that is larger. Other forms, conformers and orbital degeneracy aren't counted. Solutes are at 1 mol/L, and water is the pure liquid.", "energies": "Final energies are single points by PySCF, in the def2-TZVPD basis with density fitting, in SMD's continuum of water at 25 °C, with SMD18's radii for Br and I and at least 2 Å for each metal. Elements past Kr have def2's scalar-relativistic core potentials, and there is no other relativity, no spin–orbit coupling and no counterpoise correction. The second continuum is C-PCM, with 1.2 times the van der Waals radii (1.32 Å for H, and at least 2.4 Å for metals) and no surface tensions. The values in a vacuum are on the same structures. There most ions with two or more negative charges don't bind their last electrons, which only the basis holds in. CCSD(T) is a composite estimate of its basis limit in a vacuum, with ωB97M-V's solvation energy added: Hartree–Fock in quadruple zeta, MP2's correlation extrapolated from triple and quadruple zeta (both by PySCF), and Psi4's DLPNO-CCSD(T) less its local MP2 in triple zeta, with its normal cut-offs, but for a tight one on pairs and looser ones on triples. The bases are jun-cc-pV(n+d)Z for H, B to F and Al to Cl, cc-pwCVnZ for the d block, and aug-cc-pwCVnZ less its highest diffuse shell for the heavier p block, with core potentials from Cu on. The d block's outer cores and the heavier p block's d shells are correlated, and other cores are frozen. On 14 small reactions of ours, the local approximation was 0.014 eV (0.6% of their mean size) from canonical CCSD(T) on average, and at most 0.04 eV (3%), and bound every complex a little too weakly.", "water": "With outer waters, a water molecule's chemical potential is the step from (H₂O)₁₂ to (H₂O)₁₃, by the means of about 16 searches of each. Without them, it's that of one molecule in the continuum, at 55.34 mol/L.", "electrons": "The electron is at the standard hydrogen electrode, with H₂ gas at 1 bar calculated in the same method.", "properties": "Charges, spins and Wiberg's bond orders are of ωB97M-V's orbitals in SMD, in intrinsic atomic orbitals that are built on the free atoms' Hartree–Fock orbitals. The frontier levels are that calculation's too, where the lowest empty one is often a diffuse state, and the dipole is about the centre of mass.", "tests": "Of 464 species that were searched again with twice the starts, 13 came out over 14 kJ/mol lower with outer waters, which is 2.5 powers of ten in a constant, and 13 as much higher. The largest fall was 25 kJ/mol. Of 925 searches of outer waters on ions that had several, 1 ended over 25 kJ/mol above their middle one, or the lower of two. Such a stray is left out, but wouldn't be noticed in a complex with a ligand, which nearly always has only one. In 189 reactions with no outer waters, ωB97M-V/def2-QZVPPD was 2.9 kJ/mol from the main method on average (4.2% of their free energies' mean size). In 189 reactions with no outer waters, ωB97M-V by Psi4 was 0.9 kJ/mol from the main method on average (1.3% of their free energies' mean size).", "runs": "The runs below include those on rival forms, whose warnings needn't apply to the forms that are used."}, "results": [{"model": "with 12 outer waters", "equation": "[TeO₂F₄]²⁻ + 2 H⁺ + 2 e⁻ ⇌ [TeOF₄]²⁻ + H₂O", "known_error": "Against 76 potentials that were measured, or follow from measured constants, ωB97M-V's values with 12 outer waters were 0.20 V off on average (34% of their mean size), with a mean error of +0.12. The other methods' average misses were: PBE0-D3(BJ) 0.19, r²SCAN-D4 0.31, CCSD(T) 0.08 (on 12). Between like-charged cases that differ only in the ion or the ligand, the 104 changes were off by 35% of their measured mean size, and 96% of the 83 of 0.2 V or more had the right sign. Within one oxidation state, the 46 changes were off by 14% of their measured mean size, and 100% of the 35 of 0.2 V or more had the right sign. The check of ωB97M-V, whose marks were 0.3 V, 50% and 85%, was passed. For the 2 with this case's charges, the mean error was −0.12. Too few have this ion or this ligand to give an error for those.", "scatter": "Independent searches of one solute's outer waters scatter by about 6 kJ/mol, which here is a standard deviation of about 0.04 in the value.", "standard potential against the hydrogen electrode, in V": {"ωB97M-V": 1.18, "PBE0-D3(BJ)": 1.2, "r²SCAN-D4": 1.08, "CCSD(T)": 1.1}, "agreement": "The 4 methods agree in sign, and span 0.12, or 10% of ωB97M-V's value. They share the structures and the model of the water, whose errors aren't in that spread."}, {"model": "with no outer waters", "equation": "[TeO₂F₄]²⁻ + 2 H⁺ + 2 e⁻ ⇌ [TeOF₄]²⁻ + H₂O", "known_error": "Against 76 potentials that were measured, or follow from measured constants, ωB97M-V's values with no outer waters were 0.47 V off on average (83% of their mean size), with a mean error of +0.43. The other methods' average misses were: PBE0-D3(BJ) 0.36, r²SCAN-D4 0.27, LC-ωPBE-D3(BJ) 0.44, CCSD(T) 0.29 (on 12). Between like-charged cases that differ only in the ion or the ligand, the 104 changes were off by 29% of their measured mean size, and 99% of the 83 of 0.2 V or more had the right sign. Within one oxidation state, the 46 changes were off by 18% of their measured mean size, and 100% of the 35 of 0.2 V or more had the right sign. The check of ωB97M-V, whose marks were 0.3 V, 50% and 85%, was missed. For the 2 with this case's charges, the mean error was −0.19. Too few have this ion or this ligand to give an error for those.", "standard potential against the hydrogen electrode, in V": {"ωB97M-V": 1.13, "PBE0-D3(BJ)": 1.14, "r²SCAN-D4": 0.99, "LC-ωPBE-D3(BJ)": 1.09, "CCSD(T)": 1.05}, "agreement": "The 5 methods agree in sign, and span 0.15, or 13% of ωB97M-V's value. They share the structures and the model of the water, whose errors aren't in that spread.", "in_another_continuum": {"ωB97M-V in C-PCM": 1.13}}], "change_per_unit_of_pH_V": -0.059, "free_energy's_parts_kJ_per_mol, with H₂ as the reductant": {"ωB97M-V energy in a vacuum": -192.4, "ωB97M-V SMD solvation": -40.5, "B3LYP-D4 nuclear motion, with spin and symmetry": 15.5, "total with no outer waters": -217.5, "ωB97M-V change to the model with outer waters": -10.5, "total with 12 outer waters": -228.0}, "species": [{"species": "[TeO₂F₄]²⁻", "spin": "singlet", "coordination_number": 6, "shape": "octahedral", "opposite_each_other": ["F and F", "F and F", "O and O"], "bonds_to_the_centre": [{"donor": "F", "B3LYP-D4_lengths_Å": [2.002, 2.002, 2.003, 2.003], "ωB97M-V_bond_orders": [0.4, 0.4, 0.4, 0.4]}, {"donor": "O", "B3LYP-D4_lengths_Å": [1.844, 1.844], "ωB97M-V_bond_orders": [0.98, 0.98]}], "ωB97M-V_charges_e": {"Te": 2.87, "F, on average": -0.67, "O, on average": -1.1}, "ωB97M-V_levels_eV": {"highest filled": -10.38, "lowest empty": -0.088}, "ωB97M-V_dipole_D": 0.0, "ωB97M-V_SMD_solvation_energy_kJ_per_mol": -861.1, "CCSD_T1_diagnostic": 0.017, "B3LYP-D4_zero_point_energy_kJ_per_mol": 32.8, "symmetry_number": 8, "searched": {"relaxations by the learned potential": 176, "constitutions ranked by DFT": 2, "forms that DFT began to relax": 8}, "B3LYP-D4_harmonic_wavenumbers_cm⁻¹": "136 138 202 208 276 289 294 318 321 447 456 462 463 706 760", "B3LYP-D4_atoms_Å": "Te 0.000 0.000 0.000; F -1.545 -1.190 0.455; F -0.874 0.467 -1.740; F 0.874 -0.467 1.740; F 1.545 1.191 -0.455; O 0.854 -1.419 -0.811; O -0.854 1.419 0.811", "its_clusters_with_outer_waters": [{"hydrogen_bonds_given_to_the_outer_waters": 0, "hydrogen_bonds_taken_from_them": 6, "ωB97M-V_charge_on_them_e": -0.43, "B3LYP-D4_bonds_to_the_centre_Å": {"F": [1.97, 1.975, 1.976, 1.993], "O": [1.849, 1.856]}, "ωB97M-V_chemical_potential_less_that_with_no_outer_waters_kJ_per_mol": -6.8}], "the_first_cluster's_B3LYP-D4_atoms_Å": "Te 0.000 0.000 0.000; F -0.739 -1.321 -1.262; F 0.559 1.142 -1.511; F -0.580 -1.117 1.524; F 0.739 1.346 1.271; O 1.637 -0.858 -0.028; O -1.635 0.877 0.055; O -4.996 0.982 3.030; H -5.637 1.622 2.688; H -4.104 1.365 2.808; O -5.031 -1.284 1.427; H -5.041 -0.493 2.016; H -4.632 -0.956 0.586; O -0.042 4.517 -1.660; H -0.897 4.016 -1.647; H -0.287 5.434 -1.857; O 1.633 -3.560 0.136; H 2.570 -3.806 0.131; H 1.627 -2.569 0.087; O 0.524 4.138 1.013; H 0.630 3.172 1.092; H 0.385 4.297 0.048; O 3.633 -0.197 1.723; H 4.264 -0.922 1.602; H 2.890 -0.409 1.108; O -2.304 3.000 -1.481; H -2.968 3.445 -0.933; H -2.009 2.224 -0.938; O -3.884 -0.319 -0.901; H -3.035 0.086 -0.592; H -4.402 0.425 -1.243; O -1.935 4.557 2.124; H -1.041 4.454 1.704; H -2.491 4.947 1.433; O -7.583 -2.144 0.963; H -6.665 -1.802 1.119; H -8.048 -1.411 0.534; O 0.294 -4.461 -2.113; H 0.658 -5.333 -2.321; H 0.795 -4.164 -1.316; O -2.515 1.862 2.457; H -2.175 1.471 1.616; H -2.363 2.831 2.359"}, {"species": "[TeOF₄]²⁻", "spin": "singlet", "coordination_number": 5, "shape": "square pyramidal", "opposite_each_other": ["F and F", "F and F"], "bonds_to_the_centre": [{"donor": "F", "B3LYP-D4_lengths_Å": [2.129, 2.13, 2.13, 2.13], "ωB97M-V_bond_orders": [0.36, 0.36, 0.36, 0.36]}, {"donor": "O", "B3LYP-D4_lengths_Å": [1.843], "ωB97M-V_bond_orders": [1.12]}], "ωB97M-V_charges_e": {"Te": 2.13, "F, on average": -0.74, "O": -1.16}, "ωB97M-V_levels_eV": {"highest filled": -9.561, "lowest empty": 0.877}, "ωB97M-V_dipole_D": 6.03, "ωB97M-V_SMD_solvation_energy_kJ_per_mol": -870.8, "CCSD_T1_diagnostic": 0.0186, "B3LYP-D4_zero_point_energy_kJ_per_mol": 20.3, "symmetry_number": 4, "searched": {"relaxations by the learned potential": 176, "constitutions ranked by DFT": 6, "forms that DFT began to relax": 9}, "B3LYP-D4_harmonic_wavenumbers_cm⁻¹": "104 106 144 156 191 282 284 312 313 349 397 759", "B3LYP-D4_atoms_Å": "Te 0.000 0.000 0.000; F 1.622 0.790 1.133; F 1.376 -0.989 -1.290; F -1.380 0.995 1.282; F -1.623 -0.782 -1.137; O 0.049 1.483 -1.093", "its_clusters_with_outer_waters": [{"hydrogen_bonds_given_to_the_outer_waters": 0, "hydrogen_bonds_taken_from_them": 8, "ωB97M-V_charge_on_them_e": -0.55, "B3LYP-D4_bonds_to_the_centre_Å": {"F": [2.022, 2.04, 2.206, 2.311], "O": [1.851]}, "ωB97M-V_chemical_potential_less_that_with_no_outer_waters_kJ_per_mol": -26.3}], "the_first_cluster's_B3LYP-D4_atoms_Å": "Te 0.000 0.000 0.000; F 1.391 0.032 1.491; F 1.125 -1.493 -0.771; F -0.982 1.727 1.182; F -1.234 -0.313 -1.802; O 0.926 1.298 -0.941; O -0.476 3.437 -1.936; H -0.522 3.943 -1.098; H 0.030 2.633 -1.659; O 2.369 3.240 0.284; H 2.846 3.681 -0.435; H 1.891 2.487 -0.152; O -3.717 -1.095 0.527; H -4.611 -1.305 0.835; H -3.705 -0.106 0.429; O -3.127 -3.446 4.254; H -2.693 -2.822 3.618; H -3.920 -2.977 4.552; O 2.259 0.872 -3.236; H 1.792 1.026 -2.373; H 2.280 1.740 -3.666; O -0.200 4.292 0.797; H -0.557 3.400 1.002; H 0.758 4.110 0.672; O 0.143 -0.713 -4.095; H -0.413 -0.590 -3.293; H 0.931 -0.151 -3.908; O -1.271 0.698 3.635; H -1.185 1.174 2.776; H -2.058 1.076 4.055; O -3.533 1.622 0.282; H -2.644 1.729 0.687; H -3.360 1.773 -0.678; O -1.875 -1.777 2.486; H -1.662 -0.924 2.928; H -2.519 -1.534 1.779; O -2.731 1.881 -2.364; H -2.010 2.545 -2.252; H -2.252 1.029 -2.266; O 0.991 -3.321 -3.954; H 0.684 -2.382 -4.028; H 0.847 -3.696 -4.834"}], "run_times": ["a search by a learned potential (OrbMol-v2, with a cheap continuum), with single points and forces by B3LYP-D4 in C-PCM water in PySCF, 2 runs (10 to 12 atoms): 77 to 160 s each on 8 vCPUs (AMD EPYC).", "relaxation of the likeliest forms by B3LYP-D4 in C-PCM water, in PySCF (10 atoms): 140 s on 8 vCPUs (AMD EPYC).", "a search by a learned potential (OrbMol-v2, with a cheap continuum), with single points by B3LYP-D4 in C-PCM water in PySCF (3 atoms): 18 s on 8 vCPUs (AMD EPYC).", "relaxation of the likeliest forms by B3LYP-D4 in C-PCM water, in PySCF, 2 runs (3 to 9 atoms): 17 to 322 s each on 4 vCPUs (AMD EPYC).", "vibrations by B3LYP-D4 in C-PCM water, in PySCF, 4 runs (2 to 7 atoms): 5 to 117 s each on 4 vCPUs (AMD EPYC, Intel Xeon).", "def2-TZVPD single points in PySCF, in four functionals in SMD water, and in ωB97M-V also in C-PCM and a vacuum, 9 runs (2 to 9 atoms): 5 to 173 s each on 4 vCPUs (AMD EPYC).", "a search of outer waters by a learned potential (OrbMol-v2, with a cheap continuum), 2 runs (42 to 43 atoms): 663 to 743 s each on 32 vCPUs (AMD EPYC).", "relaxation with outer waters by B3LYP-D4 in C-PCM water, in PySCF, 2 runs (42 to 43 atoms): 604 to 714 s each on 16 vCPUs (AMD EPYC, Intel Xeon).", "vibrations with outer waters by B3LYP-D4 in C-PCM water, in PySCF, 2 runs (42 to 43 atoms): 1,582 to 2,349 s each on 32 vCPUs (AMD EPYC, Intel Xeon).", "def2-TZVPD single points in PySCF, in three functionals in SMD water, 2 runs (42 to 43 atoms): 586 to 736 s each on 16 vCPUs (AMD EPYC).", "a search for forms with more bound waters by a learned potential (OrbMol-v2, with a cheap continuum), with single points by B3LYP-D4 in C-PCM water in PySCF (9 atoms): 27 s on 8 vCPUs (AMD EPYC).", "relaxation by B3LYP-D4 in C-PCM water, in PySCF (2 atoms): 17 s on 4 vCPUs (AMD EPYC)."]}